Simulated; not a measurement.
{"material": "amorphous SiO₂/largely crystalline HfO₂ with an oxide layer of 75% Zr and 25% Ga", "family": "dipole layers between amorphous silica and largely crystalline hafnia", "design": {"dopant": "Ga", "codopant": "Zr", "share": 75}, "added_cations_1e14_per_cm2": {"Ga": 1.81, "Zr": 5.44}, "method": "Learned potentials made this structure. NEP89 quenched the two films, and PET-MAD relaxed them, and then, with every mass set to 25 u, melted the middle of the stack at 5000 K, held it at 3200 K for 4.5 ps, cooled it to 1400 K in 9 ps and then to 100 K, and relaxed it. r²SCAN at 500 eV (PAW, Γ point, dipole correction) then relaxed it for up to 12 steps, towards 0.12 eV/Å. Atoms tagged 0 stayed where the potentials put them, and those tagged 2 moved as one body. The undoped stacks' and crystalline oxides' values were calculated beforehand in the DFT code, with the same PAW files. A threshold shift is the vacuum step of a blank, which is the same stack with a layer of HfO₂, less this stack's.", "check_against_measurements": "This method missed its check: for six elements, differences between mean shifts were 0.32 V off, where 0.25 was allowed and predicting no change gives 0.44. That supports a large change's direction, and not its size. The other quantities are unchecked. No measured shift was compared for Ga. No measured shift was compared for Zr.", "limits": "There is no silicon channel, gate metal or fixed charge, and the layer was put at the interface by hand. The potentials have no explicit long-range electrostatics. PET-MAD's energies favour large dipoles more than r²SCAN's do, so it probably exaggerates differences between layers. The slab's free faces can set its gap. The melt's height is fixed by an assumed volume for each oxide, which the added thickness mostly repeats.", "note": "This is one small glass. Its step scatters from glass to glass by 0.6 to 1.2 V, depending on the layer, so only the mean of many is a prediction. A state's shares are as the DFT code divides it among the atoms, and another division would give other shares.", "zero_of_the_shifts": "The blank only adds HfO₂ to HfO₂, which should shift nothing, yet its vacuum step lies 0.26 ± 0.05 V from that of the stack with no layer, for an unknown cause. So the zero of these shifts is unsure by about that much, and those from the blank were mostly more negative than the measured ones. This layer's mean shift is negative from the blank and positive from the stack with no layer, so the calculation doesn't show which way it moves a threshold.", "threshold_shift_of_all_cells_V": {"mean": -0.152, "standard_error": 0.068, "cells": 128, "mean_from_the_stack_with_no_layer": 0.113}, "r2SCAN": {"vacuum_step_hafnia_less_silica_eV": -1.504, "slab_gap_eV": 4.294, "highest_filled_state_shares": {"O": 0.95, "Si": 0.0, "Hf": 0.05, "Ga": 0.0, "Zr": 0.0}, "lowest_empty_state_shares": {"O": 0.41, "Si": 0.01, "Hf": 0.36, "Ga": 0.01, "Zr": 0.22}, "threshold_shift_V": 0.076, "largest_force_left_eV_per_angstrom": 0.051, "dopants": {"Ga": {"effective_coordination_number": 4.17, "oxygen_bond_angstrom": 1.895, "share_of_its_oxygens_on_Si": 0.12, "share_of_its_oxygens_on_Hf": 0.62}, "Zr": {"effective_coordination_number": 5.04, "oxygen_bond_angstrom": 2.061, "share_of_its_oxygens_on_Si": 0.35, "share_of_its_oxygens_on_Hf": 0.58}}, "Si_O_Si_bridges": 42, "oxygens_on_one_Si": 12, "O_O_bonds": 0}, "structure_from_the_learned_potentials": {"cell_angstrom": [10.5, 10.5, 29.0], "elements": "O Si Si Si O O O Si O O O Si Si O Si O Si Si Si O Si O O Si O O O Si Si O O O O O Si O O Si O O Si O O O O Si O O Si O O O O Si O Si O O O Si Si O O Si O O O O O O O O O O O O O O O Hf O O O Hf O O O Hf O O Hf O Hf O O O O Hf O O O Hf O O Hf O O Hf Hf Hf O O O Hf O Hf O O O O O Hf Hf Hf Hf O O O Hf Hf O O Hf O O O Hf Hf Hf O Hf O O O Ga O Zr O Ga O O O O Zr O Zr O O O O Zr Zr O O O Zr O", "tags": "00111100000110111001000110100110001110100111110011010100111110001101111012212111111212121221211121122221122121122121221212122111122212221121222111111111111111111111111", "positions_angstrom": [[3.377, 3.662, 5.904], [4.443, 4.417, 6.888], [6.935, 6.328, 9.095], [1.2, 0.334, 14.957], [7.434, 7.484, 13.159], [10.209, 9.089, 17.789], [4.053, 10.207, 8.353], [3.452, 9.07, 7.35], [10.32, 10.194, 5.718], [0.429, 7.787, 7.001], [9.6, 4.135, 7.216], [1.626, 8.355, 13.694], [4.555, 0.094, 9.808], [0.727, 4.237, 5.26], [7.074, 3.079, 11.611], [3.649, 1.427, 10.047], [0.205, 7.257, 11.255], [1.226, 7.245, 8.349], [0.24, 4.218, 8.334], [5.122, 4.854, 13.186], [5.361, 7.169, 6.832], [0.87, 9.965, 8.173], [9.397, 2.346, 5.227], [7.907, 7.975, 11.68], [0.882, 1.225, 9.975], [4.699, 8.564, 6.446], [2.563, 1.166, 14.67], [9.644, 3.925, 5.629], [10.428, 0.563, 8.848], [1.374, 7.635, 12.283], [8.976, 0.152, 9.541], [4.219, 6.012, 6.765], [7.773, 5.666, 7.86], [6.551, 6.678, 5.84], [2.206, 1.62, 10.79], [5.526, 3.168, 10.999], [10.29, 3.694, 9.777], [0.819, 9.331, 6.672], [2.807, 5.857, 13.439], [2.749, 7.837, 8.188], [1.814, 3.294, 6.107], [7.651, 7.026, 10.362], [2.411, 0.828, 12.202], [0.772, 9.723, 13.868], [5.353, 10.067, 13.048], [4.34, 8.951, 12.448], [6.019, 4.172, 6.495], [0.948, 5.666, 8.446], [7.579, 0.26, 10.409], [6.15, 0.4, 9.634], [9.992, 1.498, 7.594], [9.497, 8.171, 11.759], [1.41, 1.772, 5.697], [4.762, 4.3, 9.952], [2.364, 9.515, 6.222], [7.235, 5.285, 6.35], [1.143, 7.41, 15.017], [2.338, 3.126, 11.424], [0.642, 7.735, 9.782], [9.72, 4.2, 11.211], [4.096, 5.878, 12.446], [4.112, 3.984, 8.413], [5.928, 7.349, 8.36], [10.37, 1.303, 6.013], [6.075, 5.115, 9.62], [10.004, 3.279, 12.522], [1.483, 3.366, 7.705], [7.365, 9.451, 11.326], [4.146, 9.461, 10.904], [8.099, 4.172, 10.988], [3.853, 5.246, 10.933], [8.346, 4.826, 5.234], [7.869, 1.141, 15.101], [3.386, 5.313, 21.956], [10.385, 0.062, 21.952], [6.836, 5.462, 18.366], [6.885, 7.84, 21.765], [4.19, 4.201, 18.991], [5.046, 2.204, 14.255], [3.39, 7.992, 19.644], [5.062, 6.71, 20.117], [1.611, 1.282, 20.077], [2.801, 3.55, 14.752], [10.386, 3.839, 23.341], [6.112, 5.95, 15.669], [8.634, 2.545, 23.713], [6.922, 7.929, 17.547], [1.636, 1.176, 22.235], [9.433, 3.814, 18.454], [5.135, 7.798, 23.721], [3.386, 3.838, 23.338], [8.629, 1.371, 20.146], [5.137, 1.175, 22.235], [1.429, 9.007, 19.76], [1.935, 6.551, 19.92], [8.341, 9.096, 19.793], [3.384, 2.587, 21.752], [9.01, 0.213, 16.64], [5.149, 1.365, 20.035], [1.639, 4.986, 23.772], [3.386, 0.06, 21.949], [8.636, 6.431, 22.252], [1.635, 2.545, 23.706], [10.388, 1.31, 15.163], [6.104, 4.117, 14.734], [8.636, 10.242, 23.769], [10.386, 5.315, 21.96], [6.926, 7.434, 19.533], [10.385, 9.095, 23.348], [1.551, 10.442, 18.331], [10.463, 6.464, 17.973], [5.136, 2.544, 23.707], [10.378, 2.59, 21.754], [6.045, 0.423, 14.676], [5.136, 4.984, 23.771], [10.084, 8.042, 19.6], [10.377, 7.842, 21.766], [8.633, 7.799, 23.727], [8.954, 6.519, 15.909], [6.884, 2.588, 21.753], [7.328, 3.267, 13.249], [8.635, 1.178, 22.238], [6.978, 0.306, 19.655], [5.138, 6.427, 22.249], [6.887, 3.837, 23.34], [10.331, 1.166, 17.994], [4.233, 7.366, 17.749], [2.796, 1.749, 17.857], [5.275, 9.186, 17.4], [3.386, 9.094, 23.344], [6.888, 5.314, 21.957], [1.637, 10.24, 23.766], [10.331, 2.466, 19.564], [5.135, 10.24, 23.767], [1.633, 7.799, 23.719], [8.638, 4.986, 23.773], [4.935, 5.434, 17.671], [3.376, 2.578, 19.654], [6.886, 9.093, 23.347], [1.496, 3.745, 19.409], [1.636, 6.428, 22.249], [6.887, 0.06, 21.952], [3.383, 7.838, 21.764], [8.708, 6.567, 20.096], [10.264, 7.812, 16.356], [3.439, 9.631, 18.371], [9.272, 2.923, 14.369], [8.931, 9.024, 15.58], [1.46, 5.371, 18.556], [5.688, 9.184, 19.461], [7.278, 0.254, 17.695], [7.654, 1.58, 11.356], [5.029, 3.718, 16.448], [3.699, 2.192, 16.172], [2.504, 5.308, 16.981], [1.776, 5.259, 15.09], [5.981, 9.031, 15.438], [4.744, 7.369, 12.28], [0.054, 4.281, 15.115], [4.886, 0.565, 16.362], [3.245, 2.43, 13.093], [8.536, 5.093, 17.332], [7.956, 3.881, 15.737], [3.168, 8.837, 13.603], [1.51, 10.092, 16.337], [7.335, 7.555, 15.18], [10.298, 5.697, 11.417]]}, "structure_after_r2SCAN": {"cell_angstrom": [10.5, 10.5, 29.0], "elements": "O Si Si Si O O O Si O O O Si Si O Si O Si Si Si O Si O O Si O O O Si Si O O O O O Si O O Si O O Si O O O O Si O O Si O O O O Si O Si O O O Si Si O O Si O O O O O O O O O O O O O O O Hf O O O Hf O O O Hf O O Hf O Hf O O O O Hf O O O Hf O O Hf O O Hf Hf Hf O O O Hf O Hf O O O O O Hf Hf Hf Hf O O O Hf Hf O O Hf O O O Hf Hf Hf O Hf O O O Ga O Zr O Ga O O O O Zr O Zr O O O O Zr Zr O O O Zr O", "tags": "00111100000110111001000110100110001110100111110011010100111110001101111012212111111212121221211121122221122121122121221212122111122212221121222111111111111111111111111", "positions_angstrom": [[3.377, 3.662, 5.904], [4.443, 4.417, 6.888], [6.952, 6.346, 9.083], [1.204, 0.44, 14.739], [7.378, 7.453, 13.046], [10.165, 9.103, 17.533], [4.053, 10.207, 8.353], [3.452, 9.07, 7.35], [10.32, 10.194, 5.718], [0.429, 7.787, 7.001], [9.6, 4.135, 7.216], [1.641, 8.47, 13.531], [4.563, 0.145, 9.776], [0.727, 4.237, 5.26], [7.075, 3.146, 11.53], [3.68, 1.497, 9.942], [0.212, 7.307, 11.204], [1.226, 7.245, 8.349], [0.24, 4.218, 8.334], [5.021, 4.879, 13.062], [5.361, 7.169, 6.832], [0.87, 9.965, 8.173], [9.397, 2.346, 5.227], [7.928, 8.0, 11.63], [0.892, 1.248, 9.947], [4.699, 8.564, 6.446], [2.55, 1.309, 14.521], [9.644, 3.925, 5.629], [10.428, 0.563, 8.848], [1.455, 7.762, 12.105], [8.983, 0.158, 9.533], [4.219, 6.012, 6.765], [7.773, 5.666, 7.86], [6.551, 6.678, 5.84], [2.241, 1.708, 10.677], [5.504, 3.218, 10.969], [10.288, 3.687, 9.765], [0.819, 9.331, 6.672], [2.736, 5.946, 13.281], [2.749, 7.837, 8.188], [1.814, 3.294, 6.107], [7.723, 7.077, 10.29], [2.478, 0.983, 12.114], [0.788, 9.847, 13.624], [5.369, 10.171, 12.899], [4.344, 9.029, 12.377], [6.019, 4.172, 6.495], [0.948, 5.666, 8.446], [7.59, 0.294, 10.386], [6.16, 0.412, 9.616], [9.992, 1.498, 7.594], [9.514, 8.175, 11.801], [1.41, 1.772, 5.697], [4.748, 4.354, 9.92], [2.364, 9.515, 6.222], [7.235, 5.285, 6.35], [1.11, 7.509, 14.814], [2.365, 3.243, 11.229], [0.543, 7.777, 9.71], [9.728, 4.258, 11.168], [4.051, 5.966, 12.337], [4.112, 3.984, 8.413], [5.928, 7.349, 8.36], [10.37, 1.303, 6.013], [6.083, 5.154, 9.633], [10.017, 3.352, 12.478], [1.483, 3.366, 7.705], [7.412, 9.492, 11.314], [4.093, 9.518, 10.845], [8.109, 4.239, 10.922], [3.828, 5.358, 10.821], [8.346, 4.826, 5.234], [7.872, 1.273, 14.946], [3.393, 5.297, 21.677], [10.392, 0.046, 21.674], [6.859, 5.522, 18.121], [6.891, 7.824, 21.486], [4.216, 4.18, 18.776], [5.041, 2.303, 14.11], [3.389, 8.047, 19.381], [5.056, 6.684, 19.803], [1.608, 1.27, 19.821], [2.792, 3.678, 14.612], [10.393, 3.823, 23.062], [5.997, 6.055, 15.48], [8.641, 2.529, 23.434], [6.886, 7.977, 17.292], [1.642, 1.159, 21.956], [9.476, 3.835, 18.245], [5.141, 7.781, 23.442], [3.393, 3.821, 23.059], [8.636, 1.368, 19.876], [5.144, 1.158, 21.956], [1.424, 9.007, 19.474], [1.937, 6.568, 19.696], [8.337, 9.095, 19.53], [3.391, 2.57, 21.473], [9.004, 0.262, 16.417], [5.147, 1.356, 19.766], [1.646, 4.969, 23.493], [3.392, 0.043, 21.67], [8.642, 6.415, 21.973], [1.641, 2.529, 23.427], [10.384, 1.387, 14.985], [6.085, 4.223, 14.605], [8.642, 10.226, 23.49], [10.393, 5.299, 21.681], [6.925, 7.459, 19.274], [10.391, 9.078, 23.069], [1.547, 10.468, 18.075], [10.484, 6.467, 17.75], [5.142, 2.528, 23.428], [10.385, 2.574, 21.475], [6.051, 0.539, 14.519], [5.143, 4.968, 23.492], [10.093, 8.034, 19.33], [10.383, 7.826, 21.487], [8.64, 7.782, 23.448], [8.928, 6.61, 15.718], [6.891, 2.572, 21.474], [7.318, 3.357, 13.151], [8.642, 1.162, 21.959], [6.984, 0.311, 19.405], [5.144, 6.41, 21.97], [6.894, 3.821, 23.061], [10.333, 1.184, 17.756], [4.193, 7.443, 17.51], [2.753, 1.77, 17.618], [5.242, 9.27, 17.168], [3.392, 9.077, 23.065], [6.894, 5.297, 21.678], [1.643, 10.224, 23.487], [10.348, 2.465, 19.323], [5.141, 10.224, 23.488], [1.64, 7.782, 23.44], [8.644, 4.97, 23.494], [4.929, 5.506, 17.516], [3.392, 2.57, 19.404], [6.892, 9.076, 23.068], [1.517, 3.748, 19.194], [1.642, 6.412, 21.97], [6.893, 0.044, 21.674], [3.39, 7.822, 21.485], [8.714, 6.559, 19.802], [10.218, 7.916, 16.065], [3.439, 9.711, 18.142], [9.244, 3.012, 14.294], [8.888, 9.122, 15.308], [1.461, 5.375, 18.356], [5.662, 9.192, 19.231], [7.257, 0.258, 17.449], [7.655, 1.646, 11.286], [5.032, 3.798, 16.29], [3.689, 2.297, 15.994], [2.539, 5.37, 16.814], [1.744, 5.354, 14.958], [5.95, 9.137, 15.224], [4.733, 7.443, 12.218], [0.034, 4.367, 15.095], [4.886, 0.67, 16.182], [3.28, 2.624, 12.933], [8.62, 5.183, 17.185], [7.928, 4.01, 15.606], [3.192, 8.933, 13.55], [1.472, 10.115, 16.085], [7.265, 7.616, 15.056], [10.339, 5.74, 11.377]]}, "run_times": ["melt and quench of 2 cells with the learned potential PET-MAD, 64 runs (167 atoms): 3,161 to 8,061 s each on 4 vCPUs (AMD EPYC).", "r²SCAN relaxation, 128 runs (167 atoms): 102 to 1,540 s each on 16 vCPUs (AMD EPYC, Intel Xeon).", "HSE06 single point, 4 runs (167 atoms): 429 to 644 s each on 16 vCPUs (AMD EPYC)."]}